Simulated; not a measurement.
{"formula": "K2NaPO4", "space_group": "I-4", "property": "band gap", "method": {"name": "HSE06, without phonons or spin–orbit coupling, but for the values that name the coupling", "program": "dft", "known_error": "In our tests on crystals other than halides to which it gave 4 to 6 eV, HSE06 missed 14 measured band gaps by 0.4 eV on average, nearly always too narrow, and 28 edges of absorption by as much, either way."}, "notes": ["Coordinates of k are in the reciprocal axes of the conventional cell."], "values": {"band_gap_eV": 5.92, "gap_type": "indirect", "valence_top_at": "zone-boundary point k = (0.5, 0.5, 0)", "conduction_bottom_at": "Γ", "least_direct_gap_eV": 6.03, "least_direct_gap_at": "Γ", "band_gap_with_spin_orbit_eV": 5.92}, "structure": {"cell": {"a": 5.919, "c": 7.05}, "sites": [["K", "2a", 0, 0, 0], ["K", "2c", 0, 0.5, 0.25], ["Na", "2b", 0, 0, 0.5], ["P", "2d", 0, 0.5, 0.75], ["O", "8g", 0.1238, 0.3232, 0.6252]], "relaxed_in": "r²SCAN", "starting_structure": "a calculated one from the Alexandria database"}, "ground_state": {"method": "r²SCAN", "program": "dft", "energy_above_hull_meV_per_atom": 31, "band_gap_eV": 4.86, "magnetic_order": "none"}, "notes_on_the_results": {"notes": ["Spin–orbit coupling doesn't change the gap in r²SCAN on this structure, and so is taken not to change HSE06's."]}, "run_times": {"this_property": ["HSE06 single point with band energies (8 atoms, 4×4×4 k-mesh, bands at 1 k-point): 7 s on 16 vCPUs (Intel Xeon).", "r²SCAN+SOC single point with band energies (8 atoms, 72 k-points, with a search for the band edges over many further k-points): 19 s on 16 vCPUs (Intel Xeon).", "Together these used 6.9 vCPU-minutes.", "Of these, the runs added for a study of the band edges with spin–orbit coupling (methods run: r²SCAN+SOC) used 5.1 vCPU-minutes.", "A calculation may also rest on runs that weren't added for it."]}}